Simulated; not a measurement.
{"formula": "Na2Ti3O7", "space_group": "P2_1/m", "property": "the electronic and static permittivities, Born charges and optical vibrations at Γ", "method": {"name": "the dielectric response, starting from the crystal as relaxed in r²SCAN+D4", "program": "our DFT code", "run_in": "r²SCAN+D4", "as_run": ["Our DFT code calculated the response to a field by perturbation theory in r²SCAN, and the vibrations at Γ from displacements in r²SCAN+D4, for the relaxed crystal."], "by_quantity": ["birefringence: r²SCAN, of the electrons alone, at long wavelengths; in size", "electronic permittivity: r²SCAN", "refractive index: r²SCAN, of the electrons alone, at long wavelengths"], "in_general": "Perturbation theory gives the electronic permittivity and, except in most magnets, the Born charges. Where it can't take the ground state's functional, another stands in. Harmonic vibrations give the ions' part. Against measurements, r²SCAN's electronic permittivity was typically 5% off (HSE06's 2%), at worst 31% high or 66% low, and the top frequency 3%. Across 120 crystals, r²SCAN's static permittivity was typically 4% off below 20, and 21% above. Our DFT code gives the electrons' response and force constants. A repeat uses VASP. Our own scripts take slopes where runs give only forces or Berry phases, impose symmetry and sum rules, find the modes, and apply Gonze and Lee's formulas."}, "notes": ["Our DFT code calculated the response to a field by perturbation theory in r²SCAN, and the vibrations at Γ from displacements in r²SCAN+D4, for the relaxed crystal."], "values": {"electronic_permittivity": "4.19 (in r²SCAN)", "static_permittivity": 24.8, "refractive_index": "2.046 (in r²SCAN)", "birefringence": "0.264 (in r²SCAN)", "lowest_optical_vibration_at_Γ_in_cm⁻¹": 72, "highest_vibration_at_Γ_without_the_longitudinal_shift_in_cm⁻¹": 915, "highest_vibration_at_Γ_with_the_longitudinal_shift_in_cm⁻¹": 961}, "structure": {"cell": {"a": 8.529, "b": 3.777, "c": 9.115, "beta": 101.78}, "sites": [["Na", "2e", -0.0017, 0.25, 0.1582], ["Na", "2e", 0.1816, 0.25, 0.5861], ["Ti", "2e", 0.5309, 0.25, 0.2802], ["Ti", "2e", 0.6477, 0.25, 0.9853], ["Ti", "2e", 0.7502, 0.25, 0.6765], ["O", "2e", 0.303, 0.25, 0.3166], ["O", "2e", 0.4148, 0.25, 0.0434], ["O", "2e", 0.5153, 0.25, 0.7536], ["O", "2e", 0.6495, 0.25, 0.4631], ["O", "2e", 0.7193, 0.25, 0.1883], ["O", "2e", 0.8264, 0.25, 0.9093], ["O", "2e", 0.9454, 0.25, 0.6534]], "relaxed_in": "r²SCAN+D4", "starting_structure": "a measured one from the Crystallography Open Database"}, "notes_on_the_results": {"notes": ["Electronic permittivity ε∞, with the ions held: 4.42 along b, and from 3.54 to 4.60 in the plane of a and c, with a mean of 4.19. Well below the gap and above the vibrations, the mean gives a refractive index of 2.046, and the birefringence is 0.264.", "Born charges in e, as means over directions, with their range over an element's sites: Na +1.18 to +1.20, Ti +4.55 to +4.99, O −2.69 to −1.96.", "Static permittivity, with the ions free and the cell held: 22.5 along b, and from 8.94 to 43.0 in the plane of a and c, with a mean of 24.8. Of the 20.6 that the ions add to the mean, 5.18 comes from the vibration at 73 cm⁻¹ (kinetic energy 87% Na), 2.23 from that at 233 cm⁻¹ (35% Na, 33% O and 32% Ti) and 2.17 from that at 439 cm⁻¹ (87% O and 13% Ti). The polar vibrations' mean frequency, weighted by what each adds and taken over inverse squares, is 128 cm⁻¹.", "Optical vibrations at Γ, without the longitudinal shift, run from 72 to 915 cm⁻¹, and number 69. The lowest one's kinetic energy is 91% Na, and the highest one's 82% O and 17% Ti. With the field that a long polar wave brings, the highest frequency in any direction is 961 cm⁻¹."]}, "run_times": {"this_calculation": ["Our DFT code, r²SCAN+D4 finite-difference Γ-point phonons with their ground state (24 atoms, 36 k-points): 13 min on 16 vCPUs (AMD EPYC).", "Our DFT code, r²SCAN DFPT permittivity and Born charges with their ground state (24 atoms, 36 k-points, 96-point k-mesh for the field's response in a reduced basis): 99 s on 16 vCPUs (AMD EPYC).", "Together these used 3.8 vCPU-hours."]}}